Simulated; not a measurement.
{"formula": "Mg2Zn3SeS4", "space_group": "I-4m2", "property": "point defect", "of": {"defect": "F on Se's site"}, "method": {"name": "HSE06 supercell at one k-point, with the atoms held where r²SCAN left them after a search in PBEsol, and corrected for its size", "program": "VASP 6.6.1, with our DFT code for the band gap and the permittivities, and pydefect 0.10.1 for the correction"}, "notes": ["Charges from +1 to −1 were calculated, in a supercell of 90 atoms whose images lie 11.7 Å apart. There, at one mean-value k-point, away from Γ, VASP relaxed twelve defect structures with PBEsol, and then, with r²SCAN, the best at each charge that the defect held. A relaxation stops, often at its first step in the second functional, once it is predicted to gain under 4 meV more in the first or 8 meV in the second, and that gain is counted. One that runs out of steps may have up to 50 meV left. The size correction (after Kumagai and Oba) uses a static permittivity of 7.5 to 7.9 by axis.", "Only the nearest neighbours are listed, so longer bonds may be left out.", "The remaining notes are on the crystal's structure and ground state.", "The gap in r²SCAN is typically 20 to 30% too narrow, by our tests."], "caution": "Some of these results are doubtful; see the notes after them.", "structure": {"cell": {"a": 3.917, "c": 27.898}, "sites": [["Mg", "4e", 0, 0, 0.1925], ["Zn", "2a", 0, 0, 0], ["Zn", "4e", 0, 0, 0.4066], ["Se", "2c", 0, 0.5, 0.25], ["S", "4f", 0, 0.5, 0.0467], ["S", "4f", 0, 0.5, 0.6403]], "relaxed_in": "r²SCAN", "starting_structure": "a calculated one, made by putting other elements into a structure from the Materials Project or the Crystallography Open Database and relaxing it with the learned potential PET-OMat"}, "values": {"host_band_gap_eV": 3.53, "stable_charges": [1, 0, -1], "transition_levels": [{"charges": "+1/0", "above_valence_band_eV": 2.6, "below_conduction_band_eV": 0.93}, {"charges": "0/-1", "above_valence_band_eV": 3.12, "below_conduction_band_eV": 0.41}]}, "ground_state": {"method": "r²SCAN", "program": "our DFT code", "energy_above_hull_meV_per_atom": 41, "magnetic_order": "none"}, "notes_on_the_results": {"notes": ["VASP then ran HSE06 on three of the defect's structures and on the perfect cell, with the atoms held. Those are the states that were stable in r²SCAN or might become so, and the hybrid hasn't tested any other charge. The valence-band top is the perfect cell's highest level, moved by r²SCAN's step from its k-point to the true top, and the gap of 3.5 eV is HSE06's by our DFT code.", "As the Fermi level rises through the gap, the defect's charge goes from +1 to 0, then −1. (+1/0) lies 2.60 eV above the valence-band top and 0.93 eV below the conduction-band bottom. (0/−1) lies 3.12 eV above the valence-band top and 0.41 eV below the conduction-band bottom.", "Counting from the valence-band top, the study from r²SCAN's energies, in the same gap, has (+1/0) at 2.56 eV; (0/−1) at 3.21 eV.", "At a charge of +1, it has 2 Mg at 1.93 Å, where Se had 4 Mg at 2.53 Å (of which 2 Mg are now 3.45 to 3.50 Å away), and lies 0.8 Å off the site. At a charge of 0, with one unpaired electron and 44% of the atoms' spin on two Mg, it has 2 Mg at 1.90 Å, where Se had 4 Mg at 2.53 Å (of which 2 Mg are now 3.18 to 3.21 Å away), and lies 1.1 Å off the site. At a charge of −1, it has 2 Mg at 1.86 Å, where Se had 4 Mg at 2.53 Å (of which 2 Mg are now 3.26 to 3.32 Å away), and lies 1.4 Å off the site.", "HSE06 often makes so wide a gap too narrow, by a few tenths of an eV or, in the widest, by over 2 eV, so levels may lie further from one edge or both than is given, and one just inside the true gap may be missed."], "on_the_method": {"known_error": "Twenty donors' levels were 0.13 eV from measured ones on average, but the eight deeper than 0.1 eV were 0.3 off and the worst 1.2."}}, "run_times": {"this_property": ["Our DFT code, r²SCAN single point (10 atoms, 49 k-points): 7 s on 4 vCPUs (AMD EPYC).", "Our DFT code, HSE06 single point with band energies (10 atoms, 49 k-points, bands at 2 k-points): 62 s on 16 vCPUs (AMD EPYC).", "Our DFT code, r²SCAN single point with band energies (10 atoms, 144 k-points, bands at 4 k-points): 10 s on 4 vCPUs (AMD EPYC).", "Our DFT code, r²SCAN DFPT Γ-point phonons, permittivity and Born charges with their ground state (10 atoms, 81 k-points, further k-points of its own for the field's response): 51 s on 4 vCPUs (AMD EPYC 9R45).", "pydefect, finite-size charge corrections, 12 runs: 2 to 4 s each on 4 vCPUs (AMD EPYC), summing to 31 s.", "Its runs, timed or not, include those on the perfect crystal, and the semilocal search for the defect's structures."]}}